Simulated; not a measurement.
{"formula": "Nb6AlSn", "space_group": "Pm-3", "property": "magnetic ordering temperature, exchange couplings and magnons", "method": {"name": "r²SCAN linear response, with a classical Monte Carlo", "program": "The DFT code and UppASD 6.0.2"}, "notes": ["The spins are turned slightly, with all the electrons free to relax, and the energy is mapped on E = −Σ J e·e over pairs of unit vectors, so a positive J favours parallel spins.", "The Curie–Weiss temperature is much rougher than an ordering temperature, and can have the wrong sign where couplings compete.", "A coupling's neighbours are the number of such pairs that an atom of its first site has, on average.", "The values leave out spin–orbit coupling."], "caution": "Some of these results are doubtful; see the notes after them.", "values": {"curie_temperature_K": 34, "mean_field_temperature_K": 37, "curie_weiss_temperature_K": 37, "model_keeps_the_order": true, "magnon_bandwidth_meV": 114, "mean_spins_with_what_they_induce_μB": {"Nb": 0.22}, "chief_couplings": [{"pair": "Nb–Nb", "distance_Å": 2.53, "neighbours": 1, "J_meV": -0.41}, {"pair": "Nb–Nb", "distance_Å": 2.72, "neighbours": 1, "J_meV": -0.73}, {"pair": "Nb–Nb", "distance_Å": 3.21, "neighbours": 8, "J_meV": 0.07}, {"pair": "Nb–Nb", "distance_Å": 4.86, "neighbours": 8, "J_meV": 0.37}, {"pair": "Nb–Nb", "distance_Å": 4.96, "neighbours": 8, "J_meV": 0.19}, {"pair": "Nb–Nb", "distance_Å": 5.24, "neighbours": 2, "J_meV": 0.59}, {"pair": "Nb–Nb", "distance_Å": 5.24, "neighbours": 2, "J_meV": 0.16}, {"pair": "Nb–Nb", "distance_Å": 5.24, "neighbours": 2, "J_meV": 0.01}, {"pair": "Nb–Nb", "distance_Å": 6.15, "neighbours": 8, "J_meV": 0.16}, {"pair": "Nb–Nb", "distance_Å": 7.77, "neighbours": 1, "J_meV": 0.29}]}, "structure": {"cell": {"a": 5.245}, "sites": [["Nb", "6f", 0.2411, 0, 0.5], ["Al", "1a", 0, 0, 0], ["Sn", "1b", 0.5, 0.5, 0.5]], "relaxed_in": "r²SCAN", "starting_structure": "a calculated one from the Materials Project"}, "ground_state": {"method": "r²SCAN", "program": "dft", "energy_above_hull_meV_per_atom": 23, "magnetic_order": "ferromagnetic", "kind_of_order_is_decided_in_this_method": false}, "notes_on_the_results": {"notes": ["No d or f shell in it has a moment of over 0.25 μB, so the model takes the atoms with the largest moments for its spins. Such moments needn't act as rigid spins, so its temperatures may be far off.", "In this calculation it is a metal.", "All of one atom's couplings add up to: Nb +9.62 meV. The model fades them out between 12 and 24 Å, and each sum is of the faded ones, though the chief couplings are given whole. Couplings that aren't listed change these sums markedly.", "In the model this order is stable against every small turn, so no spiral, canting or other order lies lower.", "Moments this small change their size as they turn, which the model leaves out, so the temperatures may be wrong by a factor of two or more.", "The magnons are from linear spin-wave theory without anisotropy, and the stiffness D of ħω = Dq² is 286 meV Å². That is an exchange stiffness A of 1.1 pJ/m. But the long waves depend too much on distant couplings for that to be given as a value. The higher magnons would be broadened by the electrons' spin flips. The model holds these small moments at a fixed size, so its magnons may be far off.", "The response is on a k-mesh of 686 points, with a smearing of 0.1 eV.", "A metal's distant couplings converge slowly. In our test on 142 metals of up to 16 atoms, by the force theorem, a k-mesh 1.5 times as fine, with the couplings faded out by 36 Å, changed the mean-field temperature by a median 1%. It changed those stiffnesses and magnon speeds that we would give as values by a median 3%, and one in ten by over 14%, and it reversed the order's stability against small turns in 9 of the metals.", "The remaining notes are on the crystal's structure and ground state.", "The magnetic order is undecided, since the lowest states are too close to rank with confidence. DFT often gives a metal weak moments that the real one lacks, so this one's may not be real."]}, "run_times": {"this_property": ["r²SCAN single point (8 atoms, 5×5×5 k-mesh, spin-polarised, light settings): 7 s on 4 vCPUs (AMD EPYC).", "r²SCAN single point with exchange couplings (8 atoms, 686 k-points, spin-polarised): 7.6 min on 8 vCPUs (Intel Xeon).", "UppASD, classical Heisenberg Monte Carlo temperature scan with the model's ground state and spin waves (6 spins and 7,194 couplings per cell, supercells of some thousands of spins): 5.8 min on 4 vCPUs (AMD EPYC).", "Together these used 85 vCPU-minutes."]}}